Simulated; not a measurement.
{"material": "amorphous SiO₂/largely crystalline HfO₂ with an oxide layer of Pr", "family": "dipole layers between amorphous silica and largely crystalline hafnia", "design": {"dopant": "Pr", "codopant": null, "share": 50}, "added_cations_1e14_per_cm2": {"Pr": 7.26}, "method": "Learned potentials made this structure. NEP89 quenched the two films, and PET-MAD relaxed them, and then, with every mass set to 25 u, melted the middle of the stack at 5000 K, held it at 3200 K for 4.5 ps, cooled it to 1400 K in 9 ps and then to 100 K, and relaxed it. r²SCAN in our DFT code at 500 eV (PAW, Γ point, dipole correction) then relaxed it for up to 12 steps, towards 0.12 eV/Å. Atoms tagged 0 stayed where the potentials put them, and those tagged 2 moved as one body. The undoped stacks' and crystalline oxides' values were calculated beforehand in our DFT code, with the same PAW files. A threshold shift is the vacuum step of a blank, which is the same stack with a layer of HfO₂, less this stack's. The learned potential is poor for open 4f shells, so it melted La in place of Pr, and only the DFT relaxation tells the two apart. There Pr is trivalent, with its 4f electrons held in the core, so their levels are left out of the gap.", "check_against_measurements": "This method missed its check: for six elements, differences between mean shifts were 0.32 V off, where 0.25 was allowed and predicting no change gives 0.44. That supports a large change's direction, and not its size. The other quantities are unchecked. No measured shift was compared for Pr.", "limits": "There is no silicon channel, gate metal or fixed charge, and the layer was put at the interface by hand. The potentials have no explicit long-range electrostatics. PET-MAD's energies favour large dipoles more than r²SCAN's do, so it probably exaggerates differences between layers. The slab's free faces can set its gap. The melt's height is fixed by an assumed volume for each oxide, which the added thickness mostly repeats.", "note": "This is one small glass. Its step scatters from glass to glass by 0.6 to 1.2 V, depending on the layer, so only the mean of many is a prediction. A state's shares are as our DFT code divides it among the atoms, and another division would give other shares.", "caution": "Some of these results are doubtful; see the notes after them.", "zero_of_the_shifts": "The blank only adds HfO₂ to HfO₂, which should shift nothing, yet its vacuum step lies 0.26 ± 0.05 V from that of the stack with no layer, for an unknown cause. So the zero of these shifts is unsure by about that much, and those from the blank were mostly more negative than the measured ones.", "threshold_shift_of_all_cells_V": {"mean": -0.682, "standard_error": 0.071, "cells": 128, "mean_from_the_stack_with_no_layer": -0.417}, "r2SCAN": {"vacuum_step_hafnia_less_silica_eV": 0.931, "slab_gap_eV": 2.832, "highest_filled_state_shares": {"O": 0.95, "Si": 0.0, "Hf": 0.04, "Pr": 0.01}, "lowest_empty_state_shares": {"O": 0.63, "Si": 0.34, "Hf": 0.0, "Pr": 0.03}, "threshold_shift_V": -1.728, "largest_force_left_eV_per_angstrom": 0.1, "dopants": {"Pr": {"effective_coordination_number": 5.64, "oxygen_bond_angstrom": 2.417, "share_of_its_oxygens_on_Si": 0.34, "share_of_its_oxygens_on_Hf": 0.8}}, "Si_O_Si_bridges": 41, "oxygens_on_one_Si": 13, "O_O_bonds": 0}, "structure_from_the_learned_potentials": {"cell_angstrom": [10.5, 10.5, 29.0], "elements": "O Si O O Si O O O Si O O O Si Si O O Si O O Si Si Si O O O O O O O Si Si O O Si O Si Si O Si O O O O O O O Si O O Si O Si O Si O Si O O O Si O O O Si O O Si Si O O O O O O Hf O O Hf O Hf O Hf O O Hf O O O O O O Hf O O Hf Hf O O Hf O Hf O O O O O O Hf Hf Hf O Hf O Hf Hf O Hf O O O O Hf O O O Hf Hf O O Hf O O O Hf O O Hf O O O Hf O O O Pr Pr O O Pr O O O O Pr O Pr O Pr O Pr Pr O O O", "tags": "11101001111001111000000001101101110011010000100011111010011010010000101122212222121121212211212111112211211111222112112211221221122212111222122111111111111111111111", "positions_angstrom": [[0.451, 6.466, 15.783], [4.514, 8.35, 13.149], [6.0, 6.199, 9.007], [5.727, 4.44, 7.137], [2.8, 8.203, 10.761], [9.86, 3.636, 5.737], [4.069, 10.345, 7.476], [0.472, 0.324, 16.062], [2.13, 0.796, 10.662], [6.832, 3.758, 9.444], [5.84, 7.906, 12.353], [3.89, 1.062, 5.133], [5.192, 7.603, 5.921], [7.168, 2.139, 9.495], [0.847, 4.879, 10.053], [3.229, 5.702, 8.927], [1.621, 6.004, 9.141], [2.062, 2.992, 5.486], [9.553, 6.292, 5.895], [6.739, 4.906, 8.294], [4.602, 10.347, 5.93], [10.162, 10.208, 6.363], [0.714, 2.523, 7.673], [4.682, 3.587, 5.049], [3.867, 2.398, 7.392], [3.515, 5.622, 15.897], [2.621, 1.455, 12.038], [0.279, 1.008, 5.566], [8.743, 2.015, 8.854], [8.69, 8.831, 9.082], [3.622, 2.554, 5.772], [1.585, 7.31, 10.146], [4.395, 10.051, 13.005], [1.868, 10.143, 15.589], [6.201, 0.14, 6.098], [4.479, 6.776, 8.765], [0.103, 3.955, 14.348], [3.307, 1.223, 9.673], [4.22, 1.172, 8.418], [2.167, 9.682, 10.77], [7.399, 4.626, 5.161], [4.439, 8.884, 5.223], [8.222, 4.952, 7.608], [5.248, 6.187, 5.126], [5.835, 1.403, 8.788], [1.017, 6.368, 7.602], [5.783, 4.693, 5.544], [9.318, 7.638, 8.231], [0.393, 4.876, 12.934], [10.272, 4.647, 11.33], [2.024, 0.182, 14.064], [3.336, 0.842, 13.388], [8.999, 0.723, 12.811], [8.778, 4.847, 6.061], [4.625, 7.93, 14.687], [7.301, 9.563, 6.6], [8.658, 9.953, 5.822], [9.845, 3.069, 11.328], [3.122, 7.823, 12.329], [10.303, 7.266, 6.986], [7.232, 1.528, 10.957], [10.142, 0.188, 7.917], [4.367, 7.405, 7.291], [9.067, 2.366, 12.615], [7.586, 9.566, 8.203], [0.325, 8.695, 6.332], [10.347, 1.604, 8.684], [0.586, 2.57, 6.058], [9.047, 5.651, 11.221], [6.732, 8.081, 6.198], [8.702, 9.003, 10.602], [4.133, 7.956, 9.853], [8.75, 9.486, 21.937], [5.251, 6.763, 22.136], [1.752, 8.237, 23.522], [4.19, 7.733, 17.428], [3.493, 1.841, 23.946], [10.498, 0.4, 22.416], [5.244, 4.233, 21.939], [10.498, 5.649, 22.423], [6.886, 5.504, 15.28], [5.253, 8.236, 23.526], [1.581, 8.558, 18.042], [3.082, 8.43, 20.031], [6.999, 0.399, 22.423], [7.842, 3.318, 13.025], [6.997, 1.838, 23.951], [3.569, 0.721, 20.252], [0.001, 9.532, 23.889], [1.749, 6.762, 22.134], [6.723, 3.021, 19.305], [0.359, 4.645, 17.08], [1.747, 1.513, 22.13], [0.72, 1.262, 10.01], [8.745, 2.985, 23.527], [8.54, 6.84, 15.8], [4.122, 2.978, 19.191], [0.06, 5.664, 20.325], [5.49, 1.374, 19.287], [3.733, 5.698, 20.277], [1.745, 2.984, 23.523], [7.004, 9.532, 23.899], [9.437, 8.74, 15.068], [8.776, 6.696, 13.794], [3.5, 7.093, 23.946], [7.575, 8.048, 19.435], [8.96, 5.844, 17.699], [2.315, 7.167, 16.678], [9.078, 0.22, 14.88], [2.931, 9.98, 18.666], [10.497, 1.838, 23.947], [3.499, 5.649, 22.421], [8.75, 6.763, 22.135], [8.772, 6.447, 19.638], [1.434, 7.277, 19.764], [8.748, 1.516, 22.133], [8.698, 9.722, 19.791], [7.161, 10.299, 14.468], [3.503, 9.535, 23.897], [0.002, 7.09, 23.95], [9.443, 4.464, 15.406], [10.17, 1.112, 17.87], [5.256, 9.483, 21.941], [5.249, 1.512, 22.137], [1.912, 3.566, 17.754], [8.752, 8.236, 23.523], [6.998, 5.648, 22.424], [8.666, 1.581, 16.225], [10.216, 2.479, 13.822], [3.498, 0.399, 22.42], [6.988, 4.281, 23.9], [1.755, 9.484, 21.936], [5.645, 1.732, 17.218], [5.245, 2.987, 23.525], [9.81, 3.128, 18.041], [10.094, 8.084, 19.848], [5.336, 4.495, 19.691], [8.739, 4.235, 21.942], [7.002, 7.089, 23.951], [1.745, 4.234, 21.94], [5.339, 6.483, 16.249], [10.49, 4.281, 23.896], [3.494, 4.284, 23.897], [6.938, 5.714, 20.302], [5.284, 7.907, 19.836], [7.53, 3.423, 17.029], [1.835, 8.55, 15.255], [1.621, 0.974, 18.409], [6.999, 10.102, 12.139], [1.499, 6.042, 18.165], [6.988, 0.304, 20.282], [10.157, 0.635, 20.045], [5.604, 5.138, 17.773], [1.922, 2.782, 19.897], [4.068, 1.86, 14.35], [5.623, 9.989, 16.196], [5.013, 9.996, 18.505], [3.569, 3.177, 16.35], [3.16, 10.443, 16.519], [0.395, 7.491, 13.681], [7.277, 5.519, 12.718], [6.931, 7.85, 16.45], [8.821, 10.171, 17.896], [1.369, 3.864, 15.327]]}, "structure_after_r2SCAN": {"cell_angstrom": [10.5, 10.5, 29.0], "elements": "O Si O O Si O O O Si O O O Si Si O O Si O O Si Si Si O O O O O O O Si Si O O Si O Si Si O Si O O O O O O O Si O O Si O Si O Si O Si O O O Si O O O Si O O Si Si O O O O O O Hf O O Hf O Hf O Hf O O Hf O O O O O O Hf O O Hf Hf O O Hf O Hf O O O O O O Hf Hf Hf O Hf O Hf Hf O Hf O O O O Hf O O O Hf Hf O O Hf O O O Hf O O Hf O O O Hf O O O Pr Pr O O Pr O O O O Pr O Pr O Pr O Pr Pr O O O", "tags": "11101001111001111000000001101101110011010000100011111010011010010000101122212222121121212211212111112211211111222112112211221221122212111222122111111111111111111111", "positions_angstrom": [[0.484, 6.725, 15.535], [4.488, 8.593, 13.048], [6.0, 6.205, 8.992], [5.727, 4.44, 7.137], [2.795, 8.294, 10.712], [9.86, 3.636, 5.737], [4.069, 10.345, 7.476], [0.453, 0.597, 15.865], [2.104, 0.882, 10.651], [6.81, 3.743, 9.41], [5.804, 8.063, 12.284], [3.89, 1.062, 5.133], [5.192, 7.603, 5.921], [7.168, 2.134, 9.471], [0.809, 4.944, 9.976], [3.232, 5.716, 8.934], [1.627, 6.047, 9.131], [2.062, 2.992, 5.486], [9.553, 6.292, 5.895], [6.739, 4.906, 8.294], [4.602, 10.347, 5.93], [10.162, 10.208, 6.363], [0.714, 2.523, 7.673], [4.682, 3.587, 5.049], [3.867, 2.398, 7.392], [3.511, 5.949, 15.613], [2.686, 1.693, 11.897], [0.279, 1.008, 5.566], [8.728, 2.012, 8.793], [8.67, 8.81, 9.097], [3.622, 2.554, 5.772], [1.594, 7.377, 10.104], [4.41, 10.278, 12.809], [1.837, 10.416, 15.386], [6.201, 0.14, 6.098], [4.479, 6.776, 8.765], [0.083, 4.205, 14.174], [3.215, 1.226, 9.574], [4.22, 1.172, 8.418], [2.142, 9.765, 10.765], [7.399, 4.626, 5.161], [4.439, 8.884, 5.223], [8.222, 4.952, 7.608], [5.248, 6.187, 5.126], [5.824, 1.395, 8.767], [1.017, 6.368, 7.602], [5.783, 4.693, 5.544], [9.318, 7.638, 8.231], [0.303, 5.106, 12.733], [10.158, 4.765, 11.184], [2.055, 0.475, 13.884], [3.4, 1.105, 13.259], [9.04, 0.877, 12.772], [8.778, 4.847, 6.061], [4.568, 8.312, 14.61], [7.301, 9.563, 6.6], [8.658, 9.953, 5.822], [9.788, 3.175, 11.195], [3.116, 7.956, 12.283], [10.303, 7.266, 6.986], [7.223, 1.536, 10.922], [10.142, 0.188, 7.917], [4.367, 7.405, 7.291], [9.051, 2.517, 12.529], [7.586, 9.566, 8.203], [0.325, 8.695, 6.332], [10.347, 1.604, 8.684], [0.586, 2.57, 6.058], [8.907, 5.71, 10.964], [6.732, 8.081, 6.198], [8.72, 9.032, 10.608], [4.126, 8.0, 9.807], [8.674, 9.877, 21.65], [5.174, 7.154, 21.849], [1.675, 8.628, 23.235], [4.211, 7.968, 17.28], [3.416, 2.233, 23.659], [10.421, 0.792, 22.129], [5.167, 4.625, 21.652], [10.421, 6.041, 22.136], [6.858, 5.776, 15.044], [5.176, 8.628, 23.239], [1.57, 8.903, 17.77], [2.992, 8.817, 19.809], [6.922, 0.79, 22.136], [7.814, 3.46, 12.904], [6.92, 2.23, 23.664], [3.492, 1.139, 20.001], [-0.076, 9.924, 23.602], [1.672, 7.154, 21.847], [6.678, 3.384, 19.119], [0.358, 4.972, 16.868], [1.671, 1.904, 21.843], [0.667, 1.288, 10.03], [8.668, 3.377, 23.24], [8.508, 7.155, 15.564], [4.081, 3.34, 18.904], [-0.017, 6.057, 20.046], [5.449, 1.74, 19.04], [3.686, 6.088, 19.982], [1.668, 3.376, 23.236], [6.927, 9.924, 23.612], [9.412, 8.961, 14.887], [8.733, 6.986, 13.536], [3.424, 7.484, 23.659], [7.5, 8.433, 19.141], [8.901, 6.189, 17.452], [2.32, 7.484, 16.458], [9.03, 0.459, 14.855], [2.873, 10.345, 18.46], [10.42, 2.229, 23.66], [3.422, 6.041, 22.134], [8.673, 7.154, 21.848], [8.699, 6.834, 19.376], [1.367, 7.65, 19.505], [8.671, 1.907, 21.846], [8.624, 10.077, 19.49], [7.122, 10.554, 14.398], [3.426, 9.926, 23.61], [-0.075, 7.482, 23.663], [9.42, 4.755, 15.196], [10.142, 1.493, 17.669], [5.179, 9.875, 21.654], [5.172, 1.903, 21.85], [1.897, 3.938, 17.534], [8.675, 8.628, 23.236], [6.921, 6.04, 22.137], [8.669, 1.958, 16.05], [10.23, 2.717, 13.676], [3.421, 0.79, 22.133], [6.912, 4.672, 23.613], [1.678, 9.875, 21.649], [5.634, 2.064, 16.996], [5.168, 3.378, 23.238], [9.784, 3.506, 17.858], [10.028, 8.468, 19.554], [5.275, 4.849, 19.43], [8.662, 4.627, 21.655], [6.926, 7.48, 23.664], [1.668, 4.625, 21.653], [5.329, 6.772, 16.04], [10.414, 4.672, 23.609], [3.417, 4.675, 23.61], [6.839, 6.12, 19.996], [5.206, 8.251, 19.625], [7.533, 3.786, 16.858], [1.801, 8.837, 15.02], [1.586, 1.347, 18.162], [7.079, 10.156, 12.169], [1.465, 6.401, 17.923], [6.949, 0.685, 19.998], [10.074, 1.025, 19.752], [5.527, 5.307, 17.441], [1.918, 3.13, 19.667], [4.147, 2.114, 14.209], [5.533, 10.259, 16.057], [4.948, 10.329, 18.33], [3.627, 3.561, 16.191], [3.131, 10.706, 16.315], [0.396, 7.706, 13.488], [7.226, 5.664, 12.625], [6.899, 8.145, 16.204], [8.822, 10.482, 17.577], [1.373, 4.149, 15.112]]}, "notes_on_the_results": {"known_limit": "Where our DFT code holds a lanthanide's 4f shell in the core, it uses pslibrary's PAW files with an added f projector. That projector was set by agreement with VASP, so a repeat in VASP isn't wholly independent. "}, "run_times": ["melt and quench of 2 cells with the learned potential PET-MAD, 64 runs (164 atoms): 1,977 to 4,476 s each on 4 vCPUs (AMD EPYC, Intel Xeon).", "r²SCAN relaxation in our DFT code, 128 runs (164 atoms): 141 to 1,120 s each on 16 vCPUs (AMD EPYC, Intel Xeon).", "HSE06 single point in our DFT code, 4 runs (164 atoms): 504 to 854 s each on 16 vCPUs (AMD EPYC, Intel Xeon)."]}